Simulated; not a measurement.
{"formula": "TiNbPdCu", "space_group": "P4mm", "property": "orbital make-up of the electronic states", "method": {"name": "r²SCAN, with Löwdin's projections of the states", "program": "our DFT code", "known_error": "In our tests on 61 crystals, our DFT code and VASP agreed within 0.05 eV on a centre and 1 point on a share nine times in ten, but another choice of orbitals often changes a share by 10 to 60% of itself, and typically moves a centre by 0.1 eV, or by 0.3 for an early metal's d and 0.7 for a metal's p."}, "notes": ["Our DFT code projects the states on free atoms' orbitals, made orthogonal by Löwdin's method, and our own script averages over energy, so counts and shares are approximate.", "A shell's centre is the mean energy of the middle 80% of its filled states, over all its element's atoms, and its marks are the means around their 10% and 90% points. Its count includes its share of the bonds, so a formally empty shell has one too.", "Energies are from the Fermi level, and states are counted down to −12 eV, or −17 for Ti 3d and Nb 4d. A shell may have gaps between its marks, so its centre is a mean and needn't be a level. Weight in a distant band can pull a mark far out, and the centre too.", "Densities of states are of both spins, and are converged to about 5%, except beside narrow peaks and in dips. Those at the Fermi level are averaged over about 0.1 eV, so beside a steep edge they take in its tail.", "The rest of the states lies in shells that aren't named, such as most elements' outer s, or in no orbital, as between the atoms. Most metals' empty p shells aren't projected on, so their neighbours' counts and shares take in part of that weight."], "structure": {"cell": {"a": 3.164, "c": 6.103}, "sites": [["Ti", "1a", 0, 0, 0], ["Nb", "1b", 0.5, 0.5, 0.2935], ["Pd", "1b", 0.5, 0.5, 0.7676], ["Cu", "1a", 0, 0, 0.5317]], "relaxed_in": "r²SCAN", "starting_structure": "a calculated one from the Alexandria database"}, "values": {"filled_shells": {"Ti 3d": {"electrons_per_atom": 2.8, "centre_eV": -1.98, "lower_mark_eV": -4.4, "upper_mark_eV": -0.5}, "Nb 4d": {"electrons_per_atom": 4.4, "centre_eV": -2.22, "lower_mark_eV": -4.6, "upper_mark_eV": -0.7}, "Pd 4d": {"electrons_per_atom": 9.3, "centre_eV": -3.78, "lower_mark_eV": -5.1, "upper_mark_eV": -2.0}, "Cu 3d": {"electrons_per_atom": 9.6, "centre_eV": -3.48, "lower_mark_eV": -4.6, "upper_mark_eV": -2.3}}, "states_at_the_fermi_level_per_eV_per_atom": 0.63, "mean_states_per_eV_per_atom_in_ranges_from_the_fermi_level": {"−1.5 to 0 eV": 0.79, "−0.3 to 0 eV": 0.53, "0 to 0.3 eV": 0.87, "0 to 1.5 eV": 0.95}, "shares_at_the_fermi_level_percent": {"Nb 4d": 40, "Ti 3d": 24, "Pd 4d": 7, "Cu 3d": 4, "the rest": 25}, "states_at_the_fermi_level_per_eV_per_atom_of_its_element": {"Ti 3d": 0.6, "Nb 4d": 1.0, "Pd 4d": 0.17, "Cu 3d": 0.11}}, "ground_state": {"method": "r²SCAN", "program": "our DFT code", "energy_above_hull_meV_per_atom": 87, "magnetic_order": "none"}, "notes_on_the_results": {"notes": ["Within 1.5 eV of the Fermi level the density of states, per eV and atom and averaged over about 0.1 eV, is highest (1.58) at −1.45 eV. It stays above half of that from −1.78 to −1.07 eV, which reaches beyond those 1.5 eV. Within 1.5 eV of the Fermi level it is lowest (0.49) at −0.60 eV."]}, "run_times": {"this_property": ["Our DFT code, r²SCAN single point with density of states (4 atoms, 726 k-points, 4,851-point k-mesh for the density of states): 49 s on 4 vCPUs (Intel Xeon)."]}}